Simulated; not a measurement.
{"formula": "UPu4S10", "space_group": "I4/m", "property": "vacancy", "of": {"defect": "U vacancy", "charge": 0}, "method": {"name": "r²SCAN supercell, relaxed in a fixed cell", "program": "dft", "known_error": "In 25 pure metals the vacancy's energy was 0.3 eV from the measured one on average and up to 1.1 eV off; no alloy or metallic compound was checked, and of magnetic compounds only two oxides, whose O vacancies were 0.3 and 0.9 eV too high."}, "notes": ["The values leave out spin–orbit coupling.", "The remaining notes are on the crystal's structure and ground state.", "A partly filled 5f shell has several states in r²SCAN, and a calculation can end in one that is up to 0.1 eV per atom above the lowest, with another gap and another ranking of the magnetic orders.", "The ground state's moments on uranium and plutonium are the spins alone, without the orbital moments that spin–orbit coupling brings. The real moments on uranium and plutonium, and their order, may be quite different, or they may vanish.", "r²SCAN puts the filled 5f levels of uranium and plutonium too high and the empty ones too low, which can close a gap, and then makes its magnetic order unreliable.", "r²SCAN can give a metal moments that are too large, or that the real one lacks, and can choose the wrong order."], "caution": "Some of these results are doubtful; see the notes after them.", "values": {"formation_energy_with_its_atom_put_in_its_element_eV": null, "element_as": null, "change_of_net_moment_muB": null}, "structure": {"cell": {"a": 10.283, "c": 6.428}, "sites": [["U", "2a", 0, 0, 0], ["Pu", "8h", 0.1994, 0.3993, 0], ["S", "4d", 0, 0.5, 0.25], ["S", "16i", 0.0982, 0.1979, 0.2491]], "relaxed_in": "r²SCAN", "starting_structure": "a calculated one from the Alexandria database"}, "ground_state": {"method": "r²SCAN", "program": "dft", "energy_above_hull_meV_per_atom": 18, "magnetic_order": "ferromagnetic", "kind_of_order_is_decided_in_this_method": false}, "notes_on_the_results": {"notes": ["Another defect let the crystal relax to a form that is 8 meV per atom lower, so the crystal may be unstable, though in a metal so small a gain may come from the sampling of k-points.", "Its energy isn't settled. The supercell's run with the atom put back didn't finish, so it isn't known how much the crystal itself gains by distorting. In a supercell of 60 atoms that repeats every 12.1 Å, the calculation gave 7.91 eV for the vacancy, against α-U (space group Cmcm). The cell's net moment changed by −4.00 μB. A lone vacancy's energy in this crystal may be very different, so nothing here counts as a value. A learned potential (PET-OMat) gave DFT its first guess.", "The remaining notes are on the crystal's structure and ground state.", "The magnetic order is undecided, since a further order might lie lower by a rougher run, and the search that included it couldn't be completed.", "Spin–orbit coupling takes the ground state's density of states at the Fermi level from 0.60 to 0.88 per eV per atom. So large a change may come from a sharp peak, and is then unreliable."]}, "run_times": {"this_property": ["The learned potential PET-OMat, relaxations of a supercell with a vacancy (59 atoms, 1 defect position): 52 s on 16 vCPUs (AMD EPYC).", "r²SCAN relaxation in a fixed cell, 2 runs (59 atoms, 3×3×3 k-mesh, spin-polarised): 19 min (4 steps) and 4.8 h (9 steps) on 16 vCPUs (Intel Xeon).", "r²SCAN relaxation in a fixed cell, with its SCF unconverged, 3 runs (3×3×3 k-mesh, spin-polarised): from 45 min (59 atoms) to 79 min (60 atoms) on 16 vCPUs (Intel Xeon), summing to 2.9 h.", "r²SCAN relaxation in a fixed cell, out of memory, 2 runs (3×3×3 k-mesh, spin-polarised): 1 s (59 atoms) and 2 s (60 atoms) on 32 vCPUs (Intel Xeon).", "r²SCAN single point, 2 runs (15 atoms, spin-polarised): 56 s (108 k-points) and 2.5 min (384 k-points) on 16 vCPUs (Intel Xeon).", "r²SCAN single point, 2 runs (59 atoms, spin-polarised): 2.3 h (3×3×3 k-mesh) and 2.4 h (96 k-points) on 32 vCPUs (Intel Xeon).", "r²SCAN single point, with its SCF unconverged (59 atoms, 3×3×3 k-mesh, spin-polarised): 37 min on 16 vCPUs (Intel Xeon).", "r²SCAN single point, with its SCF unconverged (59 atoms, 96 k-points, spin-polarised): 2.8 h on 32 vCPUs (Intel Xeon).", "r²SCAN single point, out of memory (59 atoms, 96 k-points, spin-polarised): 5 s on 32 vCPUs (Intel Xeon).", "Together these used 378 vCPU-hours.", "Its runs, timed or not, include those on the perfect crystal, but not any shared ones behind its element's energy."]}}